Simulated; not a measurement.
{"formula": "CaZn2Si2", "space_group": "P4/nmm", "property": "plasma frequency and Fermi velocity", "method": {"name": "r²SCAN", "program": "The DFT code and BoltzTraP2 26.3.1", "known_error": "In our tests on 28 metals, its plasma frequencies missed the measured ones by 13% in the median and were mostly too high, most of all in the magnets Fe and FeSn, at 1.7 and 2.6 times the measured."}, "notes": ["BoltzTraP2 interpolated the bands from 13728 irreducible k-points. The sums over the Fermi surface are at 300 K, without spin–orbit coupling. The plasma frequency is Drude's, unscreened. All electrons are taken to have one mean free path λ, which isn't calculated. Correlations that make electrons heavier are left out."], "values": {"plasma_frequency_eV": 4.95, "rms_fermi_velocity_1e5_m_per_s": 10.1, "resistivity_times_mean_free_path_1e-16_ohm_m2": 22.0, "lowest_plasma_frequency_eV": 1.85, "highest_plasma_frequency_eV": 5.92, "resistivity_times_mean_free_path_along_best_axis_1e-16_ohm_m2": 15.8, "resistivity_times_mean_free_path_along_worst_axis_1e-16_ohm_m2": 105}, "structure": {"origin_choice": 2, "cell": {"a": 4.146, "c": 10.416}, "sites": [["Ca", "2c", 0.25, 0.25, 0.2493], ["Zn", "2a", 0.75, 0.25, 0], ["Zn", "2c", 0.25, 0.25, 0.6353], ["Si", "2b", 0.75, 0.25, 0.5], ["Si", "2c", 0.25, 0.25, 0.8633]], "relaxed_in": "r²SCAN", "starting_structure": "a calculated one from the Open Quantum Materials Database"}, "ground_state": {"method": "r²SCAN", "program": "dft", "energy_above_hull_meV_per_atom": 48, "magnetic_order": "none"}, "notes_on_the_results": {"notes": ["The plasma frequency is 5.92 eV in the ab plane and 1.85 along c, with a root mean square of 4.95. On their own k-mesh, these sums have 0.17 states per eV and atom at the Fermi level.", "The resistivity times λ is 15.8 × 10⁻¹⁶ Ω m² in the ab plane and 105 along c, with a harmonic mean of 22.0.", "The remaining notes are on the crystal's structure and ground state.", "Another structure of this formula, one from the Materials Project in space group I4/mmm, lies 38 meV per atom below the crystal."]}, "run_times": {"this_property": ["r²SCAN single point with band energies (10 atoms, 256 k-points, bands at 50 k-points): 17 s on 4 vCPUs (Intel Xeon).", "r²SCAN single point with band energies, 18 runs (10 atoms, 256 k-points): from 8 s (bands at 320 k-points) to 62 s (bands at 2,288 k-points) on 16 vCPUs, summing to 8.7 min.", "BoltzTraP2, band interpolation and Boltzmann transport, 5 runs (10 atoms, 5 bands): from 6 s (50 irreducible k-points) to 27 s (1,887 irreducible k-points) on 4 vCPUs (Intel Xeon), summing to 59 s.", "BoltzTraP2, band interpolation and Boltzmann transport, 2 runs (10 atoms, 5 bands): 1.8 min (5,037 irreducible k-points) and 17 min (13,728 irreducible k-points) on 32 vCPUs (Intel Xeon).", "Together these used 12 vCPU-hours."]}}